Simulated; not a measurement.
{"title": "Ir dissolved in W₂C", "series": ["Guests in W₂C, between the sites", "Guests in W₂C, on the C site", "Guests in W₂C, on the W site", "Ir in conducting carbides, between the sites", "Ir in conducting carbides, on a metal's site", "Ir in conducting carbides, on a non-metal's site"], "method": "Plane-wave PAW DFT in our DFT code, in a neutral periodic cell of the ideal crystal, of fixed size, at 0 K, with no zero-point energy or spin–orbit coupling. The learned potential PET-OMat-S 1.0 proposed starting structures, and gives none of the values. r²SCAN relaxed them with quicker settings: a 2×2×2 k-mesh, a smearing of 0.2 eV, coarser grids, larger cores for a host's late metals, and plane waves that fade out around 390 eV. r²SCAN's energies are single points at those structures, on a 6×6×6 mesh (interpolated from a coarser one) with that cutoff at 570 eV and a search for lower electronic and magnetic states, and are extrapolated from a smearing of 0.1 eV to none. PBEsol, RPBE and optB86b-vdW gave single points on the coarse mesh, with spin only where r²SCAN has moments and with those structures stretched to each one's own lattice, and take r²SCAN's correction for the mesh.", "definitions": "A solution energy is that of putting one guest atom in the crystal, and is positive where that costs energy. The guest comes from face-centred cubic Ir. A removed host atom goes to a reservoir at either of two limits. Each is where the host meets that pure element (body-centred cubic W; diamond) or, if that comes first, where the other element's vacancies cost nothing. Each method has its own limits, which are named as in r²SCAN. These are outer bounds, which ignore antisites, the host's other compounds and any that the guest would form. A relaxation volume is by how much the defect would swell the crystal at a fixed shape (which the bulk modulus also assumes), from the cell's pressure. The strain energy is roughly what that swelling would take off the solution energy, and hasn't been taken off. A route's highest saddle includes the making of any vacancy, and so is its activation energy in equilibrium, along its easiest direction. Routes and sites that aren't listed aren't compared, and may be lower.", "known_errors": "These solution energies haven't been checked against measurements. Interstitials' barriers in compounds haven't been checked against measurements. In compounds, activation energies were on average 51% off the measured ones, and 9 of 10 were too high. That misses our mark for the values. In tests, a final mesh 1.6 times as dense moved 9 solution energies by 0.03 eV on average (0.9% of their size, and 0.06 eV at most). Cells of twice the size moved 15 solution energies by 0.05 eV on average (1.4% of their size, and 0.19 eV at most). VASP in our DFT code's place moved 9 solution energies by 0.01 eV on average (0.3% of their size, and 0.03 eV at most).", "host": {"name": "W₂C", "structure": "ε-Fe₂N type, a hexagonal metal with half its octahedral holes filled", "space_group": "P-31m (162)", "r²SCAN lattice constants, Å": [5.226, 5.226, 4.745], "r²SCAN bulk modulus, GPa": 352, "supercell": "108 sites, at least 11.48 Å from their images", "formation energy, eV per atom": {"r²SCAN": -0.03, "PBEsol": -0.08, "RPBE": -0.05, "optB86b-vdW": -0.07}, "r²SCAN mean Bader charges, e": {"W": 0.89, "C": -1.78}, "r²SCAN chemical potentials, in eV from the pure elements'": {"W-rich": {"W": 0.0, "C": -0.08}, "C-rich": {"W": -0.04, "C": 0.0}}}, "sites": {"on the W site": {"solution energy, eV": {"against pure W": {"r²SCAN": 1.12, "PBEsol": 1.24, "RPBE": 1.12, "optB86b-vdW": 1.18}, "W-rich": {"r²SCAN": 1.12, "PBEsol": 1.22, "RPBE": 1.09, "optB86b-vdW": 1.16}, "C-rich": {"r²SCAN": 1.07, "PBEsol": 1.12, "RPBE": 1.04, "optB86b-vdW": 1.08}}, "agreement": "r²SCAN, PBEsol, RPBE and optB86b-vdW put its value against pure W from 1.12 to 1.24 eV, a spread of 11% of r²SCAN's value.", "in r²SCAN": {"guest's nearest atoms' distances, Å": {"C": [2.07, 2.16, 2.16]}, "guest's Bader charge, e": -0.32, "guest's Bader volume, Å³": 16.9, "guest's moment, μB": 0.0, "relaxation volume, Å³": 0.1, "those distances in the perfect crystal, Å": {"C": [2.1, 2.12, 2.12]}, "guest's distance from the site, Å": 0.23, "largest move of a host atom, Å": 0.15, "strain energy of the fixed cell, eV": 0.0, "atoms around the guest (x y z from it, Å)": "C -0.92 -1.61 0.92; C -0.97 1.36 -1.37; C 1.66 -0.17 -1.37; W 0.86 1.48 2.26; W -1.82 -0.19 2.19; W 0.75 -1.67 2.19; W -0.12 2.87 -0.17; W 2.54 1.33 -0.16; W 0.79 1.36 -2.53; W -2.67 1.36 -0.16; W 2.52 -1.63 -0.16; W -1.85 -0.07 -2.61; W 0.87 -1.64 -2.61; W -2.74 -1.68 -0.12; W -0.08 -3.21 -0.12; C 1.66 2.88 0.95"}}, "on the C site": {"solution energy, eV": {"against pure C": {"r²SCAN": 4.42, "PBEsol": 4.81, "RPBE": 4.42, "optB86b-vdW": 4.51}, "W-rich": {"r²SCAN": 4.33, "PBEsol": 4.6, "RPBE": 4.32, "optB86b-vdW": 4.35}, "C-rich": {"r²SCAN": 4.42, "PBEsol": 4.81, "RPBE": 4.42, "optB86b-vdW": 4.51}}, "agreement": "r²SCAN, PBEsol, RPBE and optB86b-vdW put its value against pure C from 4.42 to 4.81 eV, a spread of 9% of r²SCAN's value.", "in r²SCAN": {"guest's nearest atoms' distances, Å": {"W": [2.34, 2.34, 2.34, 2.84, 2.84, 2.84, 3.01, 3.01, 3.01]}, "guest's Bader charge, e": -1.31, "guest's Bader volume, Å³": 18.2, "guest's moment, μB": 0.0, "relaxation volume, Å³": 14.7, "those distances in the perfect crystal, Å": {"W": [2.1, 2.1, 2.1, 2.1, 2.1, 2.1]}, "guest's distance from the site, Å": 1.17, "largest move of a host atom, Å": 0.62, "strain energy of the fixed cell, eV": 0.18, "atoms around the guest (x y z from it, Å)": "W 1.17 2.03 0.14; W -2.34 0.00 0.14; W 1.17 -2.03 0.14; W -0.81 1.40 2.34; W -0.81 -1.40 2.34; W 1.62 0.00 2.34; W -0.89 -1.55 -2.42; W -0.89 1.55 -2.42; W 1.79 0.00 -2.42; C -2.66 -1.53 -1.22; C 0.00 -3.07 -1.22; C -2.66 1.53 -1.22; C 2.66 1.54 -1.22; C 0.00 3.07 -1.22; C 2.66 -1.54 -1.22; W -1.71 -2.97 0.01; W 3.43 0.00 0.01; W -1.71 2.97 0.01", "each Wyckoff site's energy over the lowest, with the quicker settings, eV": [["1a", 0.0], ["2d", 0.8]]}}, "added, as an interstitial": {"solution energy, eV": {"r²SCAN": 4.84, "PBEsol": 4.92, "RPBE": 4.85, "optB86b-vdW": 4.68}, "agreement": "r²SCAN, PBEsol, RPBE and optB86b-vdW put it from 4.68 to 4.92 eV, a spread of 5% of r²SCAN's value.", "in r²SCAN": {"form": "The guest lies off the sites, 2.11 Å from the nearest.", "guest's nearest atoms' distances, Å": {"C": [2.13, 2.13], "W": [2.51, 2.51, 2.51, 2.51, 2.51, 2.51]}, "guest's Bader charge, e": -0.56, "guest's Bader volume, Å³": 15.0, "guest's moment, μB": 0.0, "relaxation volume, Å³": 15.3, "atoms around the guest (x y z from it, Å)": "C 0.00 0.00 -2.13; C 0.00 0.00 2.13; W -1.04 1.81 -1.39; W 2.09 0.00 -1.39; W -1.04 -1.81 -1.39; W 1.04 -1.81 1.39; W 1.04 1.81 1.39; W -2.09 0.00 1.39; C 0.00 -3.04 0.00; C 2.63 -1.52 0.00; C 2.63 1.52 0.00; C -2.63 -1.52 0.00; C 0.00 3.04 0.00; C -2.63 1.52 0.00", "strain energy of the fixed cell, eV": 0.19}}}, "compared": {"W-rich": {"lowest of these sites": {"r²SCAN": "W site", "PBEsol": "W site", "RPBE": "W site", "optB86b-vdW": "W site"}, "each route's highest saddle over the guest on its lowest site, eV": {"as an interstitial": {"r²SCAN": 5.04, "PBEsol": 4.96, "RPBE": 4.99, "optB86b-vdW": 4.78}, "by W vacancies": {"r²SCAN": 3.92, "PBEsol": 4.35, "RPBE": 3.83, "optB86b-vdW": 4.12}}, "lowest of these routes": {"r²SCAN": "by W vacancies", "PBEsol": "by W vacancies", "RPBE": "by W vacancies", "optB86b-vdW": "by W vacancies"}}, "C-rich": {"lowest of these sites": {"r²SCAN": "W site", "PBEsol": "W site", "RPBE": "W site", "optB86b-vdW": "W site"}, "each route's highest saddle over the guest on its lowest site, eV": {"as an interstitial": {"r²SCAN": 5.08, "PBEsol": 5.06, "RPBE": 5.04, "optB86b-vdW": 4.85}, "by W vacancies": {"r²SCAN": 3.88, "PBEsol": 4.25, "RPBE": 3.78, "optB86b-vdW": 4.04}}, "lowest of these routes": {"r²SCAN": "by W vacancies", "PBEsol": "by W vacancies", "RPBE": "by W vacancies", "optB86b-vdW": "by W vacancies"}}}, "run_times": ["r²SCAN relaxation of the perfect supercell, in our DFT code (108 atoms): 67 s on 16 vCPUs (AMD EPYC).", "r²SCAN single points at the full cutoff, on the fine mesh with a search for lower electronic states, and on the coarse mesh, in our DFT code (108 atoms): 456 s on 32 vCPUs (AMD EPYC).", "single points in PBEsol, RPBE, optB86b-vdW, in our DFT code (108 atoms): 149 s on 8 vCPUs (Intel Xeon).", "relaxations of a reference crystal or molecule in each functional, in our DFT code, 8 runs (1 to 9 atoms): 8 to 87 s each on 8 vCPUs (AMD EPYC, Intel Xeon).", "a search for single sites' forms with the learned potential PET-OMat-S 1.0, which only proposes structures, 2 runs (108 atoms): 92 to 244 s each on 4 vCPUs (AMD EPYC).", "r²SCAN relaxations of one site, in our DFT code, 2 runs (108 atoms): 199 to 937 s each on 8 vCPUs (AMD EPYC 9755).", "r²SCAN single points at the full cutoff, on the fine mesh with a search for lower electronic states, and on the coarse mesh, in our DFT code, 6 runs (108 to 109 atoms): 35 to 44 s each on one H100.", "single points in PBEsol, RPBE, optB86b-vdW, in our DFT code, 3 runs (108 to 109 atoms): 12 to 25 s each on one H100.", "a search for forms and paths with the learned potential PET-OMat-S 1.0, which only proposes structures (109 atoms): 1,497 s on 8 vCPUs (Intel Xeon).", "a stretch of the search for the lowest path, which is many r²SCAN relaxations and elastic bands, in our DFT code (109 atoms): 260 s on one H100."]}